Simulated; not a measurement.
{"formula": "Na2MnNpCl8", "space_group": "P2/m", "property": "magnetic ground state among collinear orders", "method": {"name": "r²SCAN+U+rVV10 (U = 1.7 eV on Mn)", "program": "dft", "known_error": "On oxides and halides with a U in our tests, it told rightly whether a magnet has a net moment or is an antiferromagnet in 158 of 184, missed measured ordered moments by 0.3 μB on average, and gave an order to 10 of 11 that really have none."}, "notes": ["The moments are spins alone, and a site's is that within a sphere whose radius is about 0.4 of its atom's shortest bond.", "The values with spin–orbit coupling rest on a further run, with no atom moved and the spins started along c. All the others leave it out. A small change in an actinide's spin doesn't show that the coupling matters little.", "A partly filled 5f shell has several states in r²SCAN, and a calculation can end in one that is up to 0.1 eV per atom above the lowest, with another gap and another ranking of the magnetic orders.", "The moments on neptunium are the spins alone, without the orbital moment, which opposes the spin and is usually as large or larger. The real moments on neptunium, and their order, may be quite different, or they may vanish.", "r²SCAN puts the filled 5f levels of neptunium too high and the empty ones too low, so the real gap may be much wider than r²SCAN's, as it was by 1.5 to 2 eV in our tests of three dioxides."], "caution": "Some of these results are doubtful; see the notes after them.", "structure": {"cell": {"a": 6.079, "b": 7.965, "c": 6.397, "beta": 93.34}, "sites": [["Na", "2i", 0, 0.2325, 0], ["Mn", "1g", 0.5, 0, 0.5], ["Np", "1h", 0.5, 0.5, 0.5], ["Cl", "2m", 0.2591, 0, 0.1916], ["Cl", "2n", 0.245, 0.5, 0.1618], ["Cl", "4o", 0.2689, 0.2544, 0.6526]], "relaxed_in": "r²SCAN+U+rVV10 (U = 1.7 eV on Mn)", "starting_structure": "a calculated one from the Alexandria database"}, "values": {"magnetic_order": "ferromagnetic", "kind_of_order_is_decided_in_this_method": false, "net_moment_μB_per_formula_unit": 8.0, "magnetisation_T": 0.3, "site_moments_μB": {"Mn": 4.4, "Np": 2.87}, "with_spin_orbit": {"sizes_of_spin_moments_μB": {"Mn": 4.4, "Np": 2.72}, "net_spin_moment_μB_per_formula_unit": 7.87}, "without_it_on_the_same_k_points": {"sizes_of_spin_moments_μB": {"Mn": 4.4, "Np": 2.87}, "net_spin_moment_μB_per_formula_unit": 8.0}, "list_of_orders": [{"order": "spins opposed in half of the Mn–Np pairs at 3.98 Å, none of the Mn–Mn pairs at 6.08 Å and all at 6.40 Å", "energy_meV_per_magnetic_atom": -0.2}, {"order": "spins opposed in half of the Mn–Np pairs at 3.98 Å, all of the Mn–Mn pairs at 6.08 Å and none at 6.40 Å", "energy_meV_per_magnetic_atom": -0.2}, {"order": "spins opposed in all of the Mn–Np pairs at 3.98 Å, all of the Mn–Mn pairs at 6.08 Å and all at 6.40 Å", "energy_meV_per_magnetic_atom": -0.1}, {"order": "parallel spins", "energy_meV_per_magnetic_atom": 0}, {"order": "Mn opposed to Np (spins opposed in all of the Mn–Np pairs at 3.98 Å, none of the Mn–Mn pairs at 6.08 Å and none at 6.40 Å)", "energy_meV_per_magnetic_atom": 0.3}]}, "ground_state": {"method": "r²SCAN+U+rVV10", "program": "dft", "energy_above_hull_meV_per_atom": 34}, "notes_on_the_results": {"notes": ["By their coarse meshes of k-points, the list's energies can be several meV off.", "The lowest orders that were compared lie within 1 meV per magnetic atom of each other, so in this method the crystal would order only below about 10 K, if at all, unless other pairs of spins couple more strongly.", "The magnetic order is undecided, since the lowest states are too close to rank with confidence. One of them has opposed spins and no net moment, and the values are for another.", "This is the lowest state found from 12 collinear starts. The list's distances and energies, per Mn or Np atom, are from rougher runs with fewer k-points, on the structure relaxed from parallel spins. With the full k-points, and relaxed only where that promised a gain, the best other state lies within 0.1 meV per Mn or Np atom of it. The gap depends on the order: in r²SCAN+U+rVV10 and on the same k-points, another state, with opposed spins and no net moment, has a gap that is 0.23 eV wider. The list leaves out further states, from −0.1 up."]}}